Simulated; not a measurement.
{"formula": "K5ThF9", "space_group": "Cmc2_1", "property": "refractive index and optical absorption", "method": {"name": "r²SCAN by independent particles, moved to HSE06's gap, without excitons, local fields, phonons or spin–orbit coupling", "program": "dft", "known_error": "In our tests on 54 crystals with direct gaps over 1.2 eV, it missed the refractive index measured below the gap by 3% on average, while Abbe numbers were about a quarter too high, and absorption near the edge was often only half the measured."}, "notes": ["The onsets rest on HSE06's gap, which is too narrow in such halides, and leave out excitons, which lower a real edge and so take back part of that error. In our tests on five, that gap lay from 1.5 eV under the measured edge of absorption to 0.3 above it.", "The remaining notes are on the crystal's structure and ground state.", "The gap of a halide in r²SCAN is typically 25 to 35% too narrow, by our tests."], "values": {"refractive_index_at_long_wavelengths": 1.44, "electronic_permittivity": 2.08, "refractive_index_at_589_nm": 1.45, "birefringence_at_long_wavelengths": 0.005, "birefringence_at_589_nm": 0.006, "abbe_number": 95, "onset_of_direct_absorption_at_1_per_μm_eV": 8.39, "onset_above_band_gap_eV": 0.19, "onset_of_direct_absorption_at_10_per_μm_eV": 9.21, "direct_absorption_at_589_nm_per_μm": 0, "efficiency_of_an_ideal_solar_cell_0.5_μm_thick_by_direct_absorption_percent": 0.0}, "measured": ["Measured on K5ThF9 (phase not stated): refractive index 1.397 (at 589 nm, least principal value).", "Measured on K5ThF9 (phase not stated): refractive index 1.403 (at 589 nm, middle principal value)."], "structure": {"cell": {"a": 7.865, "b": 12.745, "c": 10.553}, "sites": [["K", "4a", 0, 0.0779, 0], ["K", "8b", 0.2406, 0.1398, 0.3432], ["K", "8b", 0.2487, 0.3979, 0.1895], ["Th", "4a", 0, 0.338, 0.5421], ["F", "4a", 0, 0.0204, 0.2503], ["F", "4a", 0, 0.1495, 0.5143], ["F", "4a", 0, 0.2503, 0.7439], ["F", "4a", 0, 0.3021, 0.3279], ["F", "4a", 0, 0.4576, 0.7064], ["F", "8b", 0.1833, 0.4713, 0.4739], ["F", "8b", 0.2246, 0.2222, 0.0609]], "relaxed_in": "r²SCAN", "starting_structure": "a measured one from the Crystallography Open Database"}, "ground_state": {"method": "r²SCAN", "program": "dft", "energy_above_hull_meV_per_atom": 3, "magnetic_order": "none"}, "notes_on_the_results": {"notes": ["Every transition is moved up by 1.29 eV, which makes the least direct gap 8.22 eV, as in HSE06. The band gap in HSE06 is 8.20 eV, and without phonons nothing is absorbed between the two.", "The transition across r²SCAN's least direct gap, at Γ, is weak: its Kane energy 2|p|²/m is 0.66 eV, as a mean over polarisations (0.00 along a, 1.1 along b and 0.88 along c). That is summed over the 2 transitions within about 0.03 eV of the lowest. The first transition at that point whose mean Kane energy is 1 eV or more lies 1.59 eV higher.", "Some polarisation reaches 1 per μm at 8.31 eV, and at 8.46 eV all of them do, a spread of 0.15 eV. By axis, it is first reached at 8.46 eV along a, 8.31 eV along b and 8.36 eV along c.", "Up to 15 eV, the mean ε₂, smoothed by 0.1 eV, has peaks of 1.3 at 9.7 eV, 1.6 at 11.3 eV and 2.0 at 12.7 eV."]}, "run_times": {"this_property": ["HSE06 single point with band energies (30 atoms, 16 k-points, bands at 3 k-points): 29 s on 16 vCPUs (AMD EPYC).", "r²SCAN single point with independent-particle optics (30 atoms, 45 k-points, 265 bands, k·p interpolation between the k-points): 4.0 min on 4 vCPUs (AMD EPYC).", "r²SCAN single point with independent-particle optics (30 atoms, 45 k-points, 1 k-point for the optics, 101 empty bands): 85 s on 4 vCPUs (AMD EPYC).", "Together these used 29 vCPU-minutes."]}}